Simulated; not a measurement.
{"formula": "K3B6O10Cl", "space_group": "R3m", "property": "electric field gradients and quadrupole couplings", "method": {"name": "r²SCAN", "program": "dft", "known_error": "In our tests on 74 crystals, 83 quadrupole couplings of various elements lay typically 10% from the measured ones, and within 25% four times in five, though small ones can be far off."}, "notes": ["The gradients are for atoms at rest. Vzz is the tensor's principal value of largest size. A coupling is the size of eQVzz/h, for the isotope's tabulated quadrupole moment Q (Stone, IAEA, INDC(NDS)-0833, 2021). A site's number counts its element's sites in the structure's order.", "The remaining notes are on the crystal's structure and ground state.", "The gap in r²SCAN is typically 20 to 30% too narrow, by our tests."], "caution": "Some of these results are doubtful; see the notes after them.", "values": {"sites": {"K": {"Vzz_1e21_V_per_m2": 1.67, "asymmetry": 0.19, "isotope": "39K", "quadrupole_coupling_size_MHz": 2.44, "highest_NQR_line_MHz": 1.23}, "B1": {"Vzz_1e21_V_per_m2": 2.61, "asymmetry": 0.07, "isotope": "11B", "quadrupole_coupling_size_MHz": 2.56, "highest_NQR_line_MHz": 1.28}, "B2": {"Vzz_1e21_V_per_m2": 0.64, "asymmetry": 0.2, "isotope": "11B", "quadrupole_coupling_size_MHz": 0.633, "highest_NQR_line_MHz": 0.318}, "O1": {"Vzz_1e21_V_per_m2": -13.5, "asymmetry": 0.0, "isotope": "17O", "quadrupole_coupling_size_MHz": 8.35, "highest_NQR_line_MHz": 2.51}, "O2": {"Vzz_1e21_V_per_m2": 10.5, "asymmetry": 0.88, "isotope": "17O", "quadrupole_coupling_size_MHz": 6.5, "highest_NQR_line_MHz": 1.75}, "O3": {"Vzz_1e21_V_per_m2": 8.31, "asymmetry": 0.05, "isotope": "17O", "quadrupole_coupling_size_MHz": 5.14, "highest_NQR_line_MHz": 1.54}, "Cl": {"Vzz_1e21_V_per_m2": -1.36, "asymmetry": 0.0, "Vzz_axis": "along c", "isotope": "35Cl", "quadrupole_coupling_size_MHz": 2.69, "highest_NQR_line_MHz": 1.34}}}, "structure": {"cell": {"a": 10.073, "c": 8.86}, "sites": [["K", "9b", 0.1538, 0.8462, 0], ["B", "9b", 0.1506, 0.8494, 0.5538], ["B", "9b", 0.246, 0.754, 0.3354], ["O", "3a", 0, 0, 0.6601], ["O", "9b", 0.2228, 0.7772, 0.4925], ["O", "18c", 0.0994, 0.4319, 0.257], ["Cl", "3a", 0, 0, 0.2098]], "relaxed_in": "r²SCAN", "starting_structure": "a measured one from the Crystallography Open Database"}, "ground_state": {"method": "r²SCAN", "program": "dft", "energy_above_hull_meV_per_atom": 0, "magnetic_order": "none"}, "notes_on_the_results": {"notes": ["By Löwdin's projections, Cl's p orbital along the axis of Vzz holds 1.94 electrons, and the two across it 1.92 each on average. These counts move charge from anions to cations, so they compare only between sites with like neighbours, and to about 0.03 electron. In our tests an imbalance of under 0.2 electron followed the gradient poorly.", "Where the asymmetry is near 1, Vzz's sign and axis say little."]}, "run_times": {"this_property": ["r²SCAN single point with electric field gradients (20 atoms, 160 k-points): 16 s on 4 vCPUs (AMD EPYC).", "r²SCAN single point (20 atoms, 160 k-points): 28 s on 4 vCPUs (AMD EPYC).", "Together these used 2.9 vCPU-minutes."]}}